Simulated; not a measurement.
{"title": "Diffusion of Sn through Ta₂N, by Ta vacancies", "series": ["Guests in Ta₂N, on the Ta site", "Sn in conducting nitrides, on a metal's site"], "method": "Plane-wave PAW DFT in our DFT code, in a neutral periodic cell of the ideal crystal, of fixed size, at 0 K, with no zero-point energy or spin–orbit coupling. The learned potentials PET-MAD-S 1.6 and PET-OMat-S 1.0 proposed starting structures, and give none of the values. r²SCAN relaxed them with quicker settings: a 2×2×2 k-mesh, a smearing of 0.2 eV, coarser grids, larger cores for a host's late metals, and plane waves that fade out around 390 eV. r²SCAN's energies are single points at those structures, on a 6×6×6 mesh (interpolated from a coarser one) with that cutoff at 510 eV and a search for lower electronic and magnetic states, and are extrapolated from a smearing of 0.1 eV to none. PBEsol, RPBE and optB86b-vdW gave single points on the coarse mesh, with spin only where r²SCAN has moments and with those structures stretched to each one's own lattice, and take r²SCAN's correction for the mesh. Tantalum has 13 valence electrons.", "search": "As the barrier was high, each potential led a search of its own. In the one that is kept, the potential found 36 forms and tried 218 paths between them. Over both, r²SCAN made 58 relaxations, screened the saddles that could matter by single points, and made 61 climbing-image elastic bands, from bent starts. No saddle's vibrations were calculated. The search allows one vacancy, within 5.5 Å of the guest, and at most one host atom on a wrong site, so it leaves out clusters of vacancies. This is diffusion through the perfect lattice, while in a real film grain boundaries are often much faster.", "definitions": "The migration barrier is the highest saddle of the lowest path found on which the guest can travel without end, over the defect's lowest form. The pair has to travel as a whole, so the vacancy must also get round the guest, or leave it and come back. A binding energy is positive where the two attract. The activation energies are the highest saddle over the lone guest on its site, with and without the cost of making the vacancy, and hold at low temperature while few guests are paired. But where a vacancy costs less than the binding energy, most guests on these sites are paired in equilibrium, so the one with equilibrium vacancies counts from the pair, and equals the migration barrier. Clusters aren't allowed for. A guest that prefers another sort of site has to pay that difference too. A removed host atom goes to a reservoir at either of two limits. Each is where the host meets that pure element (body-centred cubic Ta; N₂ gas) or, if that comes first, where the other element's vacancies cost nothing. Each method has its own limits, which are named as in r²SCAN. These are outer bounds, which ignore antisites, the host's other compounds and any that the guest would form. A relaxation volume is by how much the defect would swell the crystal at a fixed shape (which the bulk modulus also assumes), and directions are on the conventional cell's three axes.", "known_errors": "Against measurements, the main method's activation energies with equilibrium vacancies, taken at a pure element's chemical potential or midway between the two and not at these records' narrower limits, were 51% off on average (2.25 eV, and at worst 101% too high, for Mo in MoSi₂) for 10 cases in TiC, ZrC, NbC, NiAl, MoSi₂, TiSi₂, CoSi₂ and TiN, and 9 were too high. That misses our mark for the values. The other functionals erred alike. The cell's size and the search's limits explain a part. The rest, which wasn't tested, is probably that real samples are off stoichiometry, and diffuse by clusters of defects or along boundaries. So diffusion in a real film may be many decades faster. The barrier wasn't checked apart from the other terms. In tests, a final mesh 1.6 times as dense moved 9 barriers by 0.01 eV on average (0.4% of their size, and 0.03 eV at most), and 21 vacancies' formation energies by 0.03 eV on average (1.4% of their size, and 0.13 eV at most). Cells of twice the size moved 14 barriers by 0.09 eV on average (3.0% of their size, and 0.39 eV at most), and 12 vacancies' formation energies by 0.07 eV on average (2.3% of their size, and 0.29 eV at most). VASP in our DFT code's place moved 7 barriers by 0.01 eV on average (0.3% of their size, and 0.02 eV at most), and 4 vacancies' formation energies by 0.01 eV on average (0.3% of their size, and 0.02 eV at most). The search can miss a lower path or form. Of 53 routes that a test searched again, twice as hard and with other potentials, 4 ended with a saddle or a resting form over 0.1 eV lower, and 2 with one that much higher, by up to 23% of the barrier. Binding energies are less sure in proportion. The denser mesh moved 7 of them by 0.03 eV on average (9% of their size, and 0.06 eV at most), and the larger cells moved 10 by 0.04 eV (10%, and 0.14 eV at most).", "doubts": ["Some of these results are doubtful; see the notes after them."], "host": {"name": "Ta₂N", "structure": "ε-Fe₂N type, a hexagonal metal with half its octahedral holes filled", "space_group": "P-31m (162)", "r²SCAN lattice constants, Å": [5.29, 5.29, 4.931], "r²SCAN bulk modulus, GPa": 298, "supercell": "108 sites, at least 11.67 Å from their images", "formation energy, eV per atom": {"r²SCAN": -1.03, "PBEsol": -1.06, "RPBE": -0.78, "optB86b-vdW": -1.03}, "r²SCAN mean Bader charges, e": {"Ta": 0.93, "N": -1.86}, "r²SCAN chemical potentials, in eV from the pure elements'": {"Ta-rich": {"Ta": 0.0, "N": -3.09}, "N-rich": {"Ta": -1.54, "N": 0.0}}}, "values": {"migration barrier, eV": {"r²SCAN": 3.96, "PBEsol": 3.92, "RPBE": 3.76, "optB86b-vdW": 3.85}, "vacancy's formation energy, eV": {"against pure Ta": {"r²SCAN": 2.55, "PBEsol": 2.77, "RPBE": 2.24, "optB86b-vdW": 2.67}, "Ta-rich": {"r²SCAN": 2.55, "PBEsol": 2.77, "RPBE": 2.24, "optB86b-vdW": 2.67}, "N-rich": {"r²SCAN": 1.0, "PBEsol": 1.18, "RPBE": 1.06, "optB86b-vdW": 1.12}}, "activation energy with equilibrium vacancies, eV": {"Ta-rich": {"r²SCAN": 5.7, "PBEsol": 5.98, "RPBE": 5.23, "optB86b-vdW": 5.72}, "N-rich": {"r²SCAN": 4.16, "PBEsol": 4.4, "RPBE": 4.05, "optB86b-vdW": 4.17}}, "binding energy of the lowest pair, eV": {"r²SCAN": 0.8, "PBEsol": 0.71, "RPBE": 0.77, "optB86b-vdW": 0.79}, "activation energy at a fixed concentration of vacancies, eV": {"r²SCAN": 3.15, "PBEsol": 3.21, "RPBE": 2.99, "optB86b-vdW": 3.05}, "r²SCAN binding energy of a pair 5.29 Å apart, partly with the quicker settings, eV": 0.15, "the path's highest hop that moves the guest": {"in which": "the guest moves 2.61 Å", "its top over the lowest pair, eV": {"r²SCAN": 1.14, "PBEsol": 1.06, "RPBE": 1.07, "optB86b-vdW": 1.09}}, "directions": "That barrier is for travel within the (0 0 1) plane or any equivalent. A vacancy that goes further than 5.5 Å from the guest wasn't tried, and might open more directions at that barrier.", "migration barrier in all three dimensions (an upper bound), eV": {"r²SCAN": 4.62, "PBEsol": 4.49, "RPBE": 4.39, "optB86b-vdW": 4.45}, "agreement": "r²SCAN, PBEsol, RPBE and optB86b-vdW put the migration barrier from 3.76 to 3.96 eV, a spread of 5% of r²SCAN's value."}, "rates": {"about": "Each is log₁₀ of a rate in s⁻¹, as ν exp(−E/kT) with that functional's energy. ν is 3.4 THz, the frequency in a sine-shaped well of the limiting hop's r²SCAN height, length and mass. That leaves out the entropy and the number of equivalent hops, which can add two or more decades, and an error of 0.1 eV is 0.75 decades at 400 °C.", "one pair's passages over the highest saddle": {"100 °C": {"r²SCAN": -40.9, "PBEsol": -40.4, "RPBE": -38.2, "optB86b-vdW": -39.4}, "400 °C": {"r²SCAN": -17.1, "PBEsol": -16.8, "RPBE": -15.6, "optB86b-vdW": -16.3}, "800 °C": {"r²SCAN": -6.0, "PBEsol": -5.9, "RPBE": -5.1, "optB86b-vdW": -5.5}}}, "the lowest form, in r²SCAN": {"form": "The guest lies off the sites, 1.11 Å from the nearest. Empty or shared sites: Ta (1.1 Å from the guest), N (1.6 Å from the guest), Ta (1.9 Å from the guest). An atom of N (3.1 Å from the guest) lies off the sites, 2.09 Å from an atom of Ta.", "guest's nearest atoms' distances, Å": {"N": [2.74, 3.13, 3.22, 3.27], "Ta": [2.74, 2.76, 2.79, 2.81, 3.22, 3.22, 3.5]}, "guest's Bader charge, e": -0.25, "guest's Bader volume, Å³": 22.9, "guest's moment, μB": 0.0, "relaxation volume, Å³": 1.3, "atoms around the guest (x y z from it, Å)": "N -1.25 -1.03 -2.20; Ta 0.51 2.20 1.55; Ta 2.39 -1.06 -0.87; Ta -2.19 0.59 1.63; Ta -0.39 -2.60 -1.00; N 1.42 0.62 2.72; Ta 2.29 2.10 -0.83; Ta -2.95 -0.96 -0.89; N -1.27 -0.93 2.82; N -1.24 2.14 -2.14; Ta 3.11 0.56 1.50"}, "the highest saddle, in r²SCAN": {"on a hop in which": "an atom of Ta moves 2.93 Å", "that atom's nearest atoms' distances, Å": {"N": [2.06, 2.52, 2.58], "Ta": [2.58], "Sn": [2.68]}, "guest's nearest atoms' distances, Å": {"N": [2.24, 2.34, 2.37], "Ta": [2.68, 2.84, 2.88]}, "guest's Bader charge, e": 0.19, "guest's Bader volume, Å³": 17.1, "guest's moment, μB": 0.0, "relaxation volume, Å³": 2.2, "atoms around the guest (x y z from it, Å)": "N 1.69 -0.10 1.46; N -1.24 1.54 -1.24; N -1.26 -1.68 -1.09; Ta -2.04 -1.13 1.30; Ta 2.44 1.44 0.14; Ta 0.58 1.44 -2.43; Ta 0.60 -1.64 -2.38; Ta 2.44 -1.65 0.14; Ta 0.60 1.43 2.54; Ta -0.29 2.97 0.08; Ta 0.62 -1.63 2.50; Ta -2.03 -0.16 -2.35; Ta -0.30 -3.16 0.08; Ta -2.91 1.44 0.12; N 1.50 2.93 -1.15"}, "path": {"about": "Energies here are r²SCAN's with the quicker settings, over form A, which is the lowest with the final ones. These hops can be repeated without end, and each round advances the guest by 2.65 Å along [0 1 0] on average.", "forms": {"A": {"energy, eV": 0.0, "form": "The guest lies off the sites, 1.11 Å from the nearest. Empty or shared sites: Ta (1.1 Å from the guest), N (1.6 Å from the guest), Ta (1.9 Å from the guest). An atom of N (3.1 Å from the guest) lies off the sites, 2.09 Å from an atom of Ta."}, "B": {"energy, eV": 0.94, "form": "The guest lies off the sites, 1.14 Å from the nearest. Empty or shared sites: Ta (1.1 Å from the guest), N (1.5 Å from the guest), Ta (1.9 Å from the guest). An atom of N (2.4 Å from the guest) lies off the sites, 1.94 Å from an atom of Ta."}, "C": {"energy, eV": 0.19, "form": "The guest lies off the sites, 1.56 Å from the nearest. Empty sites: Ta (1.6 Å from the guest), Ta (1.6 Å from the guest)."}, "D": {"energy, eV": 2.05, "form": "The guest is on a site of Ta, 0.35 Å from its centre. Empty or shared sites: N (1.8 Å from the guest), Ta (5.1 Å from the guest). An atom of N (3.2 Å from the guest) lies off the sites, 1.93 Å from an atom of Ta."}, "E": {"energy, eV": 0.71, "form": "The guest is on a site of Ta, 0.09 Å from its centre. Empty site: Ta (5.2 Å from the guest)."}, "F": {"energy, eV": 0.43, "form": "The guest is on a site of Ta, 0.33 Å from its centre. Empty site: Ta (2.8 Å from the guest)."}, "G": {"energy, eV": 0.66, "form": "The guest is on a site of Ta, 0.17 Å from its centre. Empty site: Ta (2.9 Å from the guest)."}, "H": {"energy, eV": 0.21, "form": "The guest is on a site of Ta, 0.18 Å from its centre. Empty site: Ta (2.8 Å from the guest)."}, "I": {"energy, eV": 0.12, "form": "The guest lies off the sites, 1.5 Å from the nearest. Empty sites: Ta (1.5 Å from the guest), Ta (1.5 Å from the guest)."}}, "hops": [{"from": "A", "to": "B", "in which": "an atom of N moves 2.29 Å", "top, eV": 2.24}, {"from": "B", "to": "C", "in which": "an atom of N moves 1.74 Å", "top, eV": 1.61}, {"from": "C", "to": "B", "in which": "an atom of N moves 1.74 Å", "top, eV": 1.61}, {"from": "B", "to": "D", "in which": "an atom of Ta moves 2.84 Å", "top, eV": 3.86}, {"from": "D", "to": "E", "in which": "an atom of N moves 1.65 Å", "top, eV": 2.74}, {"from": "E", "to": "F", "in which": "an atom of Ta moves 2.82 Å", "top, eV": 3.69}, {"from": "F", "to": "G", "in which": "the guest moves 2.61 Å", "top, eV": 1.11}, {"from": "G", "to": "H", "in which": "an atom of Ta moves 2.93 Å", "top, eV": 3.92}, {"from": "H", "to": "I", "in which": "the guest moves 1.32 Å", "top, eV": 0.3}, {"from": "I", "to": "H", "in which": "the guest moves 1.32 Å", "top, eV": 0.3}, {"from": "H", "to": "G", "in which": "an atom of Ta moves 2.93 Å", "top, eV": 3.92}, {"from": "G", "to": "F", "in which": "the guest moves 2.61 Å", "top, eV": 1.11}, {"from": "F", "to": "E", "in which": "an atom of Ta moves 2.82 Å", "top, eV": 3.69}, {"from": "E", "to": "D", "in which": "an atom of N moves 1.65 Å", "top, eV": 2.74}, {"from": "D", "to": "B", "in which": "an atom of Ta moves 2.84 Å", "top, eV": 3.86}, {"from": "B", "to": "A", "in which": "an atom of N moves 2.29 Å", "top, eV": 2.24}]}, "notes_on_the_results": {"doubts": ["The host's atoms are arranged otherwise in the lowest pair than round the lone vacancy. The other methods take r²SCAN's choice for each, which may itself make their binding energies differ."]}, "run_times": ["r²SCAN relaxation of the perfect supercell, in our DFT code (108 atoms): 62 s on 16 vCPUs (AMD EPYC).", "r²SCAN single points at the full cutoff, on the fine mesh with a search for lower electronic states, and on the coarse mesh, in our DFT code, 3 runs (107 to 108 atoms): 356 to 919 s each on 32 vCPUs (AMD EPYC, AMD EPYC 9755).", "single points in PBEsol, RPBE, optB86b-vdW, in our DFT code, 3 runs (107 to 108 atoms): 112 to 177 s each on 8 vCPUs (AMD EPYC).", "relaxations of a reference crystal or molecule in each functional, in our DFT code, 8 runs (1 to 9 atoms): 5 to 60 s each on 8 vCPUs (AMD EPYC).", "a search for forms and paths with the learned potential PET-OMat-S 1.0, which only proposes structures (107 atoms): 820 s on 8 vCPUs (AMD EPYC).", "a stretch of the search for the lowest path, which is many r²SCAN relaxations and elastic bands, in our DFT code, 4 runs (107 atoms): 2,094 to 3,190 s each on 16 vCPUs (AMD EPYC, Intel Xeon).", "a search for forms and paths with the learned potential PET-MAD-S 1.6, which only proposes structures (107 atoms): 2,750 s on 8 vCPUs (AMD EPYC).", "a stretch of the search for the lowest path, which is many r²SCAN relaxations and elastic bands, in our DFT code (107 atoms): 906 s on one H100.", "r²SCAN single points at the full cutoff, on the fine mesh with a search for lower electronic states, and on the coarse mesh, in our DFT code, 7 runs (107 atoms): 32 to 52 s each on one H100.", "single points in PBEsol, RPBE, optB86b-vdW, in our DFT code (107 atoms): 57 s on one H100.", "a search for single sites' forms with the learned potential PET-OMat-S 1.0, which only proposes structures, 2 runs (107 to 108 atoms): 85 to 506 s each on 4 vCPUs (AMD EPYC).", "r²SCAN relaxations of one site, in our DFT code, 2 runs (107 to 108 atoms): 182 to 264 s each on 8 vCPUs (AMD EPYC, Intel Xeon)."]}